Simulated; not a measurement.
{"formula": "Pd2Pt4Sb", "space_group": "P1", "property": "electric field gradients and quadrupole couplings", "method": {"name": "r²SCAN", "program": "our DFT code", "known_error": "These runs use's own PAW data, which differ from the ground state's."}, "notes": ["The gradients are for atoms at rest. Vzz is the tensor's principal value of largest size. A coupling is the size of eQVzz/h, for the isotope's tabulated quadrupole moment Q (Stone, IAEA, INDC(NDS)-0833, 2021). A site's number counts its element's sites in the structure's order.", "Spin–orbit coupling is left out, which can move the gradients at and beside Pt and Sb. In our tests it moved some heavy elements' by next to nothing, and Bi's in Bi₂Se₃ by over half."], "values": {"sites": {"Pd1": {"Vzz_1e21_V_per_m2": 4.59, "asymmetry": 0.17, "isotope": "105Pd", "quadrupole_coupling_size_MHz": 73.2, "highest_NQR_line_MHz": 21.8}, "Pd2": {"Vzz_1e21_V_per_m2": 4.4, "asymmetry": 0.71, "isotope": "105Pd", "quadrupole_coupling_size_MHz": 70.2, "highest_NQR_line_MHz": 19.5}, "Pd3": {"Vzz_1e21_V_per_m2": -5.47, "asymmetry": 0.34, "isotope": "105Pd", "quadrupole_coupling_size_MHz": 87.3, "highest_NQR_line_MHz": 25.6}, "Pd4": {"Vzz_1e21_V_per_m2": -5.01, "asymmetry": 0.29, "isotope": "105Pd", "quadrupole_coupling_size_MHz": 80.0, "highest_NQR_line_MHz": 23.6}, "Pt1": {"Vzz_1e21_V_per_m2": 8.26, "asymmetry": 0.78, "Vzz_axis": "at 58° to its shortest bond (to Pt)"}, "Pt2": {"Vzz_1e21_V_per_m2": -8.98, "asymmetry": 0.16, "Vzz_axis": "at 83° to its shortest bond (to Sb)"}, "Pt3": {"Vzz_1e21_V_per_m2": 8.3, "asymmetry": 0.73, "Vzz_axis": "at 60° to its shortest bond (to Pt)"}, "Pt4": {"Vzz_1e21_V_per_m2": 6.72, "asymmetry": 0.54, "Vzz_axis": "at 36° to its shortest bond (to Sb)"}, "Pt5": {"Vzz_1e21_V_per_m2": 9.13, "asymmetry": 0.32, "Vzz_axis": "along its bonds to Pd and Sb"}, "Pt6": {"Vzz_1e21_V_per_m2": -14.0, "asymmetry": 0.78, "Vzz_axis": "at 44° to its shortest bond (to Pt)"}, "Pt7": {"Vzz_1e21_V_per_m2": -9.58, "asymmetry": 0.25, "Vzz_axis": "at 42° to its shortest bond (to Pt)"}, "Pt8": {"Vzz_1e21_V_per_m2": -15.2, "asymmetry": 0.51, "Vzz_axis": "at 46° to its shortest bond (to Pt)"}, "Sb1": {"Vzz_1e21_V_per_m2": -4.55, "asymmetry": 0.09, "isotope": "121Sb", "quadrupole_coupling_size_MHz": 59.8, "highest_NQR_line_MHz": 17.9}, "Sb2": {"Vzz_1e21_V_per_m2": -4.88, "asymmetry": 0.31, "isotope": "121Sb", "quadrupole_coupling_size_MHz": 64.1, "highest_NQR_line_MHz": 18.9}}}, "structure": {"cell": {"a": 5.705, "b": 6.208, "c": 7.44, "alpha": 103.37, "beta": 111.91, "gamma": 103.62}, "sites": [["Pd", "1a", 0, 0, 0], ["Pd", "1a", 0.0734, 0.5668, 0.8701], ["Pd", "1a", 0.3507, 0.8439, 0.2925], ["Pd", "1a", 0.8481, 0.8548, 0.2779], ["Pt", "1a", 0.1432, 0.14, 0.7075], ["Pt", "1a", 0.2907, 0.2883, 0.4213], ["Pt", "1a", 0.4945, 0.9947, 0.0006], ["Pt", "1a", 0.5689, 0.5657, 0.8496], ["Pt", "1a", 0.6419, 0.1375, 0.7131], ["Pt", "1a", 0.7356, 0.7174, 0.5784], ["Pt", "1a", 0.7873, 0.2764, 0.4347], ["Pt", "1a", 0.908, 0.4194, 0.1446], ["Sb", "1a", 0.2161, 0.7127, 0.5795], ["Sb", "1a", 0.422, 0.4247, 0.137]], "relaxed_in": "r²SCAN", "starting_structure": "a calculated one from the Alexandria database"}, "ground_state": {"method": "r²SCAN", "program": "our DFT code", "energy_above_hull_meV_per_atom": 59, "magnetic_order": "none"}, "notes_on_the_results": {"notes": ["By Löwdin's projections in our DFT code, Pt6's d orbitals hold 9.09 electrons, and dxy + dx²−y² − (dxz + dyz)/2 − dz² is −0.02, with z along the axis of Vzz; Pt7's d orbitals hold 9.04 electrons, and dxy + dx²−y² − (dxz + dyz)/2 − dz² is 0.00, with z along the axis of Vzz; Pt8's d orbitals hold 9.08 electrons, and dxy + dx²−y² − (dxz + dyz)/2 − dz² is −0.03, with z along the axis of Vzz. These counts move charge from anions to cations, so they compare only between sites with like neighbours, and to about 0.03 electron. A positive imbalance makes Vzz more positive, but uneven p orbitals, which aren't counted, often outweigh it.", "The gradient at Pd1, Pd2, Pd3, Pd4, Pt1, Pt2, Pt3, Pt4, Pt5, Pt6, Pt7 and Pt8 is what is left of large parts that cancel. In our repeats of gradients over 0.3 × 10²¹ V/m² that passed our other checks, our DFT code's and VASP's sizes differed by over a quarter at 3 of 36 sites of Pd.", "At Pd1, Pd2, Pd3, Pd4, Sb1 and Sb2, a coarser mesh of k-points may change the gradient by up to a quarter, or by 0.04 × 10²¹ V/m² where it is small.", "We haven't compared a gradient at Pt1, Pt2, Pt3, Pt4, Pt5, Pt6, Pt7 and Pt8 with measurement, so the known error doesn't cover it."]}, "run_times": {"this_property": ["Our DFT code, r²SCAN single point with electric field gradients (14 atoms, 880 k-points): 3.2 min on 16 vCPUs (Intel Xeon).", "Our DFT code, r²SCAN single point with electric field gradients on a coarser k-mesh as a check (14 atoms, 432 k-points): 70 s on 16 vCPUs (Intel Xeon).", "Our DFT code, r²SCAN single point (14 atoms, 432 k-points): 2.6 min on 16 vCPUs (Intel Xeon).", "Together these used 1.9 vCPU-hours."]}}